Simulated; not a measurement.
{"formula": "La2Ni3Ir", "space_group": "R-3m", "property": "electric field gradients and quadrupole couplings", "method": {"name": "r²SCAN", "program": "our DFT code", "known_error": "These runs use's own PAW data, which differ from the ground state's."}, "notes": ["The gradients are for atoms at rest. Vzz is the tensor's principal value of largest size. A coupling is the size of eQVzz/h, for the isotope's tabulated quadrupole moment Q (Stone, IAEA, INDC(NDS)-0833, 2021).", "Spin–orbit coupling is left out, which can move the gradients at and beside Ir. In our tests it moved some heavy elements' by next to nothing, and Bi's in Bi₂Se₃ by over half."], "caution": "Some of these results are doubtful; see the notes after them.", "values": {"sites": {"La": {"Vzz_1e21_V_per_m2": 0.95, "asymmetry": 0.0, "isotope": "139La", "quadrupole_coupling_size_MHz": 4.75, "highest_NQR_line_MHz": 1.02}, "Ni": {"Vzz_1e21_V_per_m2": -2.95, "asymmetry": 0.75, "isotope": "61Ni", "quadrupole_coupling_size_MHz": 11.6, "highest_NQR_line_MHz": 6.3}, "Ir": {"Vzz_1e21_V_per_m2": -31.1, "asymmetry": 0.0, "Vzz_axis": "along c", "isotope": "191Ir", "quadrupole_coupling_size_MHz": 613, "highest_NQR_line_MHz": 307}}}, "structure": {"cell": {"a": 5.186, "c": 13.078}, "sites": [["La", "6c", 0, 0, 0.3759], ["Ni", "9d", 0.5, 0, 0.5], ["Ir", "3a", 0, 0, 0]], "relaxed_in": "r²SCAN", "starting_structure": "a calculated one from the Alexandria database"}, "ground_state": {"method": "r²SCAN", "program": "our DFT code", "energy_above_hull_meV_per_atom": 20, "magnetic_order": "none"}, "notes_on_the_results": {"notes": ["By Löwdin's projections in our DFT code, Ir's d orbitals hold 8.08 electrons, and dxy + dx²−y² − (dxz + dyz)/2 − dz² is +0.15, with z along the axis of Vzz. These counts move charge from anions to cations, so they compare only between sites with like neighbours, and to about 0.03 electron. A positive imbalance makes Vzz more positive, but uneven p orbitals, which aren't counted, often outweigh it.", "The gradient at Ir is less sure than the known error says.", "The gradient at Ni is less sure than the known error says. In our repeats of gradients over 0.3 × 10²¹ V/m² that passed our other checks, our DFT code's and VASP's sizes differed by over a quarter at 17 of 48 sites of Ni, against 4% of the sites of most other elements.", "At La and Ni, a coarser mesh of k-points may change the gradient by up to a quarter, or by 0.04 × 10²¹ V/m² where it is small."]}, "run_times": {"this_property": ["Our DFT code, r²SCAN single point with electric field gradients (6 atoms, 16×16×16 k-mesh): 2.3 min on 4 vCPUs (Intel Xeon).", "Our DFT code, r²SCAN single point with electric field gradients on a coarser k-mesh as a check (6 atoms, 12×12×12 k-mesh): 20 s on 4 vCPUs (Intel Xeon).", "Our DFT code, r²SCAN single point (6 atoms, 1,024 k-points): 16 s on 4 vCPUs (AMD EPYC).", "Together these used 11 vCPU-minutes."]}}